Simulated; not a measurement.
{"material": "amorphous Al₀.₉Ge₀.₁O₁.₅₅ on SiGe₃", "family": "amorphous insulators on silicon, germanium and other cubic channels", "design": {"channel": "SiGe3", "host": "Al", "guest": "Ge", "share": 0.1, "nitrogen": 0}, "what": "band alignment of amorphous Al₀.₉Ge₀.₁O₁.₅₅ and SiGe₃(001), as the mean of 10 stacks", "method": "A stack is periodic, with two abrupt interfaces on SiGe₃(001), and has no native oxide, interlayer or hydrogen. No fixed charge is added. The insulator has just enough extra anions to take the electrons of the faces' cut bonds. The channel is an unstrained, ordered cell of eight atoms, and not a random alloy. The insulator was melted and quenched between the faces by the learned potential PET-MAD, with every mass set to 25 u, under restraints that keep the channel whole, its back bonds free of anions, the anions apart and the film unpolarised. Then r²SCAN relaxed it for up to about eight steps at one k-point, with the channel's inner planes held, and lined up the two sides by the potentials at their atoms. The insulator's edges are medians over 6 cells of the glass alone, which PET-MAD quenched and r²SCAN relaxed. They are from PBE0 with 1/ε∞ of exact exchange, in one snapshot of PET-MAD's zero-point and 300 K vibrations. The channel's edges are HSE06's at r²SCAN's lattice, with the valence edge raised as spin–orbit coupling raises r²SCAN's. The code is our DFT code, but for the channel's lattice and spin–orbit shift and the glass's ε∞, which are VASP's. VASP is version 6.6.1, in our patched build r9 for the channel, and our patched build r10 for the permittivity. Stacks and cells of the glass are tested by their structures, with limits of our own, and those that fail are left out of the means. A stack fails if no chain of bonds leads through its insulator, if it holds a molecule of N₂, or if it partly crystallised. A cell of the glass fails for either of the last two reasons, and also counts as partly crystallised if neighbouring cations' bond-order vectors q₆ overlap by over 0.5 on average. One with a bond between two anions is also run in r²SCAN on 2×2×2 k-points, and fails unless it has a gap of at least 0.5 eV there. Any that fail several tests are counted under only one. The method's own check against measurements was made without these tests. PET-MAD gives forces in two ways, as the gradient of its energy and by a quicker direct prediction, which needn't agree with it. The glass alone was quenched with the gradient. The stacks, and the glasses in the method's own check against measurements, were quenched with the direct forces. On average, the middles of the stacks' films are 93% as dense as the glass. In 5 of the 10 stacks that count, a cation is bonded to only a few of the film's anions, all on one side, and so may be reduced. In 4 of the 10 stacks that count, the potential bends inside the channel as if that had lost electrons to the film. The optical permittivity is from r²SCAN in VASP.", "check_against_measurements": {"summary": "This method failed its check, against internal photoemission from one group on 12 channels and photoemission from seven groups on silicon. Between channels, a change in the insulator's conduction edge over the channel's valence edge was 0.68 eV off (root mean square), where 0.5 was allowed and predicting no change gives 0.70. A change of insulator was 0.69 eV off for electrons, against 0.64, and 0.87 for holes, against 0.92. Without silica, both were about twice as far off as predicting no change. Against internal photoemission, the conduction edges of insulators other than silica lay 0.5 eV too low on silicon, on average, and 0.5 eV too high on germanium. Barriers for holes were 0.7 eV too high on average, and Al₂O₃'s and HfO₂'s on silicon 0.9 to 2.3 eV too high. Nine of the alloy channels weren't compared, SiGe among them. The channel's gap, which the barrier for electrons subtracts, is unchecked, as are the density, the permittivity and the bonds.", "properties": {}}, "caveats": ["The potential feels no long-range field, and it sets where the ions near the interface end up, and so the interface's dipole. Melting eight pairs again in r²SCAN moved their mean barriers by up to 0.7 eV, and the standard errors leave that out.", "A stack has a gap if r²SCAN gives it over 0.3 eV at its one k-point. The others are averaged in, and the mean is unsound if they are the majority.", "By our own rule, a cell is partly crystallised if its cations' strongest Bragg peak is over half a perfect crystal's. Glassy ones have 0.15 to 0.4 of it, and some lie between.", "The hybrid's gaps of these glasses can miss those of real films by about 2 eV either way. Silica's is 9.9 eV against a measured 8.9 (Afanas'ev and Stesmans, 2000)."], "percent_of_stacks_with_a_gap": 70.0, "channel_gap_ev": 0.817, "values": {"electron_barrier_ev": null, "hole_barrier_ev": null, "insulator_gap_ev": 6.835, "density_g_cm3": 3.108, "optical_permittivity": 2.696}, "standard_errors_of_sampling": {"electron_barrier_ev": null, "hole_barrier_ev": null, "insulator_gap_ev": 0.143, "density_g_cm3": 0.038, "optical_permittivity": 0.027}, "standard_deviation_between_stacks_ev": null, "with_the_glass_edges_from": {"r2scan": {"electron_barrier_ev": null, "hole_barrier_ev": null}, "hse06": {"electron_barrier_ev": null, "hole_barrier_ev": null}, "dielectric_dependent_pbe0_at_rest": {"electron_barrier_ev": null, "hole_barrier_ev": null}}, "tests_of_the_structures": {"stacks": {"calculated": 10, "passed": 10}, "cells_of_the_glass": {"calculated": 6, "passed": 6}}, "definitions": "The barrier for holes is the channel's valence edge less the insulator's, and that for electrons is the insulator's conduction edge less the channel's. By our own rule, the glass's valence edge passes over one filled level for every 20 anions, which in oxides usually puts it 0.2 to 0.7 eV under the highest, and with nitrogen can put it further. Its conduction edge passes over up to as many empty levels that are spread over fewer than ten atoms.", "notes_on_the_results": {"why_null": "Values of electron_barrier_ev, hole_barrier_ev and standard_deviation_between_stacks_ev that aren't known to be sound are left out."}, "run_times": ["r²SCAN and HSE06 on the channel's crystal in our DFT code (8 atoms): 227 s on 16 vCPUs (AMD EPYC).", "melt and quench of the insulator on the channel with PET-MAD, 10 runs (252 atoms): 618 to 1,650 s each on 16 vCPUs (AMD EPYC, Intel Xeon).", "r²SCAN relaxation of the stack in our DFT code, 10 runs (252 atoms): 193 to 648 s each on 16 vCPUs (AMD EPYC, Intel Xeon).", "melt, quench and vibrations of the glass with PET-MAD, on its energy's gradient, 6 runs (125 atoms): 3,855 to 4,158 s each on 4 vCPUs (AMD EPYC).", "r²SCAN relaxation of the glass in our DFT code, 6 runs (125 atoms): 83 to 126 s each on 16 vCPUs (AMD EPYC).", "levels of the glass in our DFT code, once with HSE06 and twice with dielectric-dependent PBE0, 6 runs (125 atoms): 163 to 224 s each on 16 vCPUs (AMD EPYC)."]}